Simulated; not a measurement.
{"material": "amorphous SiO₂/largely crystalline HfO₂ with an oxide layer of 75% Mo and 25% Pb", "family": "dipole layers between amorphous silica and largely crystalline hafnia", "design": {"dopant": "Mo", "codopant": "Pb", "share": 25}, "added_cations_1e14_per_cm2": {"Mo": 5.44, "Pb": 1.81}, "method": "Learned potentials made this structure. NEP89 quenched the two films, and PET-MAD relaxed them, and then, with every mass set to 25 u, melted the middle of the stack at 5000 K, held it at 3200 K for 4.5 ps, cooled it to 1400 K in 9 ps and then to 100 K, and relaxed it. r²SCAN at 500 eV (PAW, Γ point, dipole correction) then relaxed it for up to 12 steps, towards 0.12 eV/Å. Atoms tagged 0 stayed where the potentials put them, and those tagged 2 moved as one body. The undoped stacks' and crystalline oxides' values were calculated beforehand in the DFT code, with the same PAW files. A threshold shift is the vacuum step of a blank, which is the same stack with a layer of HfO₂, less this stack's.", "check_against_measurements": "This method missed its check: for six elements, differences between mean shifts were 0.32 V off, where 0.25 was allowed and predicting no change gives 0.44. That supports a large change's direction, and not its size. The other quantities are unchecked. No measured shift was compared for Mo. No measured shift was compared for Pb.", "limits": "There is no silicon channel, gate metal or fixed charge, and the layer was put at the interface by hand. The potentials have no explicit long-range electrostatics. PET-MAD's energies favour large dipoles more than r²SCAN's do, so it probably exaggerates differences between layers. The slab's free faces can set its gap. The melt's height is fixed by an assumed volume for each oxide, which the added thickness mostly repeats.", "note": "This is one small glass. Its step scatters from glass to glass by 0.6 to 1.2 V, depending on the layer, so only the mean of many is a prediction. A state's shares are as the DFT code divides it among the atoms, and another division would give other shares.", "zero_of_the_shifts": "The blank only adds HfO₂ to HfO₂, which should shift nothing, yet its vacuum step lies 0.26 ± 0.05 V from that of the stack with no layer, for an unknown cause. So the zero of these shifts is unsure by about that much, and those from the blank were mostly more negative than the measured ones.", "threshold_shift_of_all_cells_V": {"mean": -0.467, "standard_error": 0.072, "cells": 124, "mean_from_the_stack_with_no_layer": -0.209}, "r2SCAN": {"vacuum_step_hafnia_less_silica_eV": -0.955, "slab_gap_eV": 2.412, "highest_filled_state_shares": {"Si": 0.0, "O": 0.93, "Hf": 0.07, "Mo": 0.0, "Pb": 0.0}, "lowest_empty_state_shares": {"Si": 0.01, "O": 0.39, "Hf": 0.02, "Mo": 0.56, "Pb": 0.01}, "threshold_shift_V": -0.91, "largest_force_left_eV_per_angstrom": 0.089, "dopants": {"Mo": {"effective_coordination_number": 4.13, "oxygen_bond_angstrom": 1.801, "share_of_its_oxygens_on_Si": 0.15, "share_of_its_oxygens_on_Hf": 0.62}, "Pb": {"effective_coordination_number": 4.24, "oxygen_bond_angstrom": 2.456, "share_of_its_oxygens_on_Si": 0.14, "share_of_its_oxygens_on_Hf": 0.43}}, "Si_O_Si_bridges": 43, "oxygens_on_one_Si": 10, "O_O_bonds": 0}, "structure_from_the_learned_potentials": {"cell_angstrom": [10.5, 10.5, 31.0], "elements": "Si O O O O Si O Si O O O O O O O O Si O O O O Si Si O Si Si Si Si O O O O O O O O O Si O O O Si Si O O O Si O Si Si Si Si O O Si O O O O O O O Si Si O O Si Si O Si O O O O O O O Hf O O O O O O Hf Hf Hf Hf Hf Hf Hf O O Hf Hf Hf Hf Hf Hf Hf Hf Hf Hf O O O O O Hf O O O Hf O O Hf O O O O O O O O O O O O O Hf O O Hf O O O O O Hf O O O O O O Mo O O O O Pb Mo O O O O O O Mo Mo O O O O O O O Mo O O Mo Pb", "tags": "0000011001100101111111111000100010000001101111100111010010010100111111102211121211121211122221211111122122122111212211122212221222112222111221121111111111111111111111111111", "positions_angstrom": [[9.438, 1.567, 7.573], [3.667, 6.087, 7.733], [10.252, 8.343, 5.953], [7.912, 2.169, 7.726], [0.241, 3.894, 8.854], [3.736, 7.434, 12.872], [4.034, 6.684, 20.541], [0.986, 3.529, 7.481], [6.335, 0.138, 7.488], [10.133, 5.978, 12.698], [7.711, 0.136, 11.122], [3.45, 8.221, 9.256], [4.907, 9.695, 5.596], [1.485, 2.3, 10.729], [9.073, 8.654, 8.452], [1.553, 4.133, 12.703], [1.169, 5.614, 12.161], [6.119, 2.217, 12.088], [1.044, 5.614, 10.552], [3.517, 9.267, 16.091], [5.121, 7.295, 12.038], [9.108, 9.956, 11.666], [0.314, 10.284, 18.597], [2.464, 6.537, 12.41], [10.22, 4.988, 9.874], [6.342, 1.71, 7.843], [2.511, 9.424, 8.666], [1.383, 8.343, 6.156], [3.038, 8.965, 12.982], [2.467, 2.821, 7.603], [5.47, 8.047, 7.536], [5.261, 2.635, 7.027], [7.338, 5.847, 11.853], [9.355, 0.16, 6.792], [1.267, 4.969, 6.807], [10.402, 2.577, 6.717], [9.43, 6.233, 9.193], [3.481, 10.419, 6.008], [10.253, 1.352, 8.967], [1.89, 10.377, 9.763], [5.273, 6.304, 9.701], [2.72, 5.62, 6.486], [4.738, 1.436, 12.588], [9.248, 4.284, 10.987], [6.11, 1.689, 9.471], [9.328, 10.142, 13.278], [1.795, 2.594, 12.299], [7.583, 8.795, 6.207], [6.082, 9.27, 6.672], [6.364, 1.037, 10.929], [6.244, 6.735, 10.965], [8.807, 7.696, 9.712], [2.229, 6.995, 5.722], [10.353, 0.303, 11.19], [9.071, 9.065, 6.863], [2.196, 9.582, 5.437], [8.711, 2.772, 17.698], [1.453, 8.596, 7.762], [3.56, 4.339, 5.82], [7.224, 7.704, 10.094], [3.37, 10.364, 7.648], [9.37, 8.454, 11.063], [4.518, 7.212, 8.545], [3.714, 2.834, 6.506], [8.489, 4.146, 13.629], [4.864, 1.024, 14.169], [10.417, 0.648, 14.015], [8.746, 5.081, 12.339], [0.753, 1.701, 13.123], [0.779, 0.988, 10.12], [5.01, 0.226, 11.491], [3.457, 1.497, 5.577], [0.251, 9.891, 23.536], [3.756, 2.117, 23.744], [2.341, 7.195, 18.235], [2.041, 3.496, 21.912], [5.478, 3.81, 21.768], [7.254, 0.645, 25.125], [7.234, 3.092, 20.057], [7.25, 9.89, 23.538], [3.886, 7.278, 14.473], [1.937, 6.007, 21.586], [3.678, 3.612, 19.904], [5.502, 7.051, 25.556], [7.54, 4.549, 21.429], [3.754, 0.643, 25.124], [8.707, 3.251, 15.392], [7.109, 10.245, 21.382], [1.908, 2.372, 20.055], [2.002, 8.482, 24.021], [9.003, 3.235, 24.04], [9.001, 4.609, 25.51], [2.004, 1.795, 25.56], [3.572, 10.041, 18.083], [5.503, 8.481, 24.02], [0.12, 10.289, 21.492], [3.592, 4.817, 21.509], [1.92, 7.544, 20.214], [8.822, 7.323, 20.331], [5.352, 2.408, 19.958], [3.667, 10.236, 21.454], [7.252, 5.901, 25.135], [3.752, 5.902, 25.134], [5.838, 6.082, 18.662], [9.002, 7.05, 25.556], [5.501, 9.856, 25.488], [0.154, 6.506, 19.865], [2.0, 4.609, 25.509], [5.504, 3.233, 24.041], [6.955, 0.434, 19.226], [5.361, 8.872, 21.766], [1.926, 8.776, 21.931], [0.252, 5.901, 25.134], [5.478, 0.982, 21.472], [3.751, 4.641, 23.555], [0.253, 0.645, 25.124], [8.857, 0.651, 21.512], [1.921, 2.407, 17.907], [3.752, 1.03, 19.564], [0.252, 4.643, 23.554], [5.502, 4.61, 25.509], [7.253, 4.643, 23.554], [8.589, 7.948, 18.219], [0.253, 2.12, 23.745], [9.005, 9.854, 25.489], [2.001, 7.051, 25.554], [0.214, 9.049, 19.728], [3.753, 7.365, 23.739], [0.252, 7.364, 23.737], [9.003, 8.48, 24.021], [9.112, 8.645, 21.846], [9.06, 5.944, 21.77], [2.005, 3.234, 24.04], [9.004, 1.793, 25.562], [7.252, 7.364, 23.738], [7.255, 2.119, 23.746], [1.956, 0.888, 21.597], [9.127, 3.471, 21.971], [0.224, 4.838, 21.4], [5.506, 1.794, 25.563], [2.004, 9.856, 25.489], [9.42, 10.408, 17.767], [7.629, 4.752, 16.537], [3.748, 9.89, 23.536], [8.275, 5.212, 19.342], [5.584, 7.352, 19.818], [1.606, 10.116, 17.681], [4.757, 3.626, 15.501], [1.143, 10.199, 14.624], [2.467, 4.916, 16.644], [4.17, 6.464, 16.699], [7.556, 3.967, 18.169], [2.39, 2.426, 15.187], [3.103, 9.191, 19.85], [6.91, 9.642, 16.697], [0.004, 3.965, 16.039], [7.021, 2.059, 15.634], [1.369, 7.597, 15.254], [2.408, 8.869, 14.772], [1.681, 3.344, 16.433], [4.517, 1.07, 17.014], [0.588, 3.787, 19.796], [7.208, 8.698, 19.965], [0.397, 0.995, 19.658], [9.642, 1.514, 15.1], [6.803, 6.551, 20.99], [5.124, 8.615, 18.538], [7.76, 9.626, 18.145], [5.873, 3.18, 18.027], [3.358, 2.224, 12.47], [5.26, 2.019, 15.695], [0.389, 6.454, 17.414]]}, "structure_after_r2SCAN": {"cell_angstrom": [10.5, 10.5, 31.0], "elements": "Si O O O O Si O Si O O O O O O O O Si O O O O Si Si O Si Si Si Si O O O O O O O O O Si O O O Si Si O O O Si O Si Si Si Si O O Si O O O O O O O Si Si O O Si Si O Si O O O O O O O Hf O O O O O O Hf Hf Hf Hf Hf Hf Hf O O Hf Hf Hf Hf Hf Hf Hf Hf Hf Hf O O O O O Hf O O O Hf O O Hf O O O O O O O O O O O O O Hf O O Hf O O O O O Hf O O O O O O Mo O O O O Pb Mo O O O O O O Mo Mo O O O O O O O Mo O O Mo Pb", "tags": "0000011001100101111111111000100010000001101111100111010010010100111111102211121211121211122221211111122122122111212211122212221222112222111221121111111111111111111111111111", "positions_angstrom": [[9.438, 1.567, 7.573], [3.667, 6.087, 7.733], [10.252, 8.343, 5.953], [7.912, 2.169, 7.726], [0.241, 3.894, 8.854], [3.719, 7.403, 12.925], [4.121, 6.93, 20.679], [0.986, 3.529, 7.481], [6.335, 0.138, 7.488], [10.115, 5.976, 12.705], [7.712, 0.12, 11.153], [3.45, 8.221, 9.256], [4.907, 9.695, 5.596], [1.509, 2.288, 10.743], [9.073, 8.654, 8.452], [1.459, 4.075, 12.741], [1.15, 5.575, 12.197], [6.212, 2.299, 12.041], [1.042, 5.583, 10.585], [3.572, 9.294, 16.157], [5.1, 7.269, 12.067], [9.124, 9.954, 11.679], [0.414, 10.494, 18.637], [2.466, 6.459, 12.488], [10.216, 4.985, 9.882], [6.342, 1.71, 7.843], [2.511, 9.424, 8.666], [1.383, 8.343, 6.156], [2.998, 8.912, 13.054], [2.467, 2.821, 7.603], [5.47, 8.047, 7.536], [5.261, 2.635, 7.027], [7.319, 5.82, 11.866], [9.355, 0.16, 6.792], [1.267, 4.969, 6.807], [10.402, 2.577, 6.717], [9.43, 6.233, 9.193], [3.481, 10.419, 6.008], [10.253, 1.352, 8.967], [1.869, 10.363, 9.765], [5.278, 6.321, 9.706], [2.72, 5.62, 6.486], [4.826, 1.58, 12.607], [9.238, 4.282, 10.99], [6.116, 1.669, 9.47], [9.397, 10.103, 13.286], [1.856, 2.57, 12.309], [7.583, 8.795, 6.207], [6.082, 9.27, 6.672], [6.395, 1.057, 10.941], [6.235, 6.729, 10.989], [8.813, 7.697, 9.716], [2.229, 6.995, 5.722], [10.32, 0.359, 11.193], [9.071, 9.065, 6.863], [2.196, 9.582, 5.437], [8.885, 2.855, 17.748], [1.453, 8.596, 7.762], [3.56, 4.339, 5.82], [7.238, 7.695, 10.136], [3.37, 10.364, 7.648], [9.401, 8.464, 11.052], [4.518, 7.212, 8.545], [3.714, 2.834, 6.506], [8.505, 4.139, 13.646], [4.973, 1.25, 14.195], [10.495, 0.594, 14.031], [8.737, 5.068, 12.35], [0.981, 1.526, 13.151], [0.779, 0.994, 10.125], [5.042, 0.307, 11.57], [3.457, 1.497, 5.577], [0.319, 10.17, 23.576], [3.823, 2.396, 23.785], [2.428, 7.253, 18.36], [2.104, 3.739, 21.939], [5.543, 4.061, 21.81], [7.322, 0.924, 25.165], [7.297, 3.282, 20.105], [7.318, 10.17, 23.578], [3.913, 7.258, 14.523], [2.008, 6.245, 21.657], [3.753, 3.848, 19.922], [5.57, 7.331, 25.596], [7.6, 4.771, 21.459], [3.821, 0.923, 25.164], [8.812, 3.29, 15.419], [7.209, 10.5, 21.418], [1.984, 2.619, 20.066], [2.07, 8.762, 24.061], [9.071, 3.515, 24.081], [9.069, 4.889, 25.55], [2.072, 2.074, 25.6], [3.674, 10.213, 18.108], [5.571, 8.761, 24.061], [0.215, 10.549, 21.532], [3.665, 5.051, 21.549], [2.004, 7.768, 20.295], [8.87, 7.57, 20.421], [5.408, 2.631, 19.965], [3.755, 10.485, 21.484], [7.32, 6.181, 25.175], [3.82, 6.181, 25.175], [5.841, 6.288, 18.787], [9.07, 7.33, 25.596], [5.569, 10.135, 25.528], [0.211, 6.755, 19.98], [2.068, 4.889, 25.55], [5.571, 3.513, 24.082], [7.077, 0.64, 19.236], [5.44, 9.113, 21.808], [1.994, 9.045, 21.974], [0.32, 6.18, 25.174], [5.561, 1.22, 21.491], [3.818, 4.921, 23.596], [0.321, 0.924, 25.164], [8.949, 0.909, 21.541], [2.018, 2.577, 17.916], [3.839, 1.238, 19.584], [0.319, 4.922, 23.594], [5.57, 4.889, 25.549], [7.321, 4.923, 23.595], [8.657, 8.126, 18.314], [0.321, 2.399, 23.785], [9.073, 10.134, 25.529], [2.069, 7.33, 25.594], [0.327, 9.288, 19.789], [3.82, 7.644, 23.779], [0.319, 7.644, 23.777], [9.071, 8.76, 24.061], [9.174, 8.915, 21.888], [9.113, 6.174, 21.826], [2.072, 3.513, 24.081], [9.071, 2.073, 25.603], [7.32, 7.644, 23.778], [7.322, 2.399, 23.786], [2.047, 1.144, 21.617], [9.201, 3.718, 21.994], [0.29, 5.082, 21.436], [5.573, 2.073, 25.603], [2.071, 10.136, 25.529], [9.529, 10.571, 17.794], [7.756, 4.809, 16.577], [3.816, 10.169, 23.576], [8.384, 5.341, 19.354], [5.643, 7.606, 19.894], [1.715, 10.305, 17.738], [4.923, 3.838, 15.568], [1.119, 10.108, 14.752], [2.576, 5.032, 16.632], [4.273, 6.558, 16.786], [7.716, 4.04, 18.217], [2.595, 2.508, 15.2], [3.226, 9.384, 19.894], [7.039, 9.819, 16.707], [0.139, 3.99, 15.972], [7.114, 2.142, 15.693], [1.461, 7.539, 15.437], [2.436, 8.828, 14.878], [1.83, 3.45, 16.4], [4.572, 1.22, 17.022], [0.717, 4.083, 19.78], [7.266, 8.935, 20.021], [0.481, 1.236, 19.668], [9.706, 1.557, 15.024], [6.905, 6.782, 21.018], [5.244, 8.824, 18.549], [7.855, 9.812, 18.174], [6.002, 3.261, 18.03], [3.461, 2.388, 12.429], [5.354, 2.206, 15.752], [0.479, 6.412, 17.62]]}, "run_times": ["melt and quench of 2 cells with the learned potential PET-MAD, 64 runs (172 atoms): 2,298 to 9,386 s each on 4 vCPUs (AMD EPYC, Intel Xeon).", "r²SCAN relaxation, 128 runs (172 atoms): 112 to 1,208 s each on 16 vCPUs (AMD EPYC, Intel Xeon).", "HSE06 single point, 4 runs (172 atoms): 526 to 946 s each on 16 vCPUs (AMD EPYC, Intel Xeon)."]}